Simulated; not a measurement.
{"property": "adsorption energy beyond DFT", "adsorbate": "MeOH", "adsorbate_name": "methanol", "adsorbate_formula": "CH4O", "surface": "bare anatase TiO₂(101)", "series": ["Adsorption of water and the alcohols, ROH, on bare anatase TiO₂(101), changing the group R", "Adsorption of MeOH on bare oxides, changing the oxide", "Adsorption of MeOH on bare TiO₂ and SrTiO₃, changing the form and face"], "definition": "The energy of the slab with one adsorbate, less those of the relaxed clean slab and the free adsorbate, so that a negative one means binding. It has no zero-point, thermal or spin–orbit term.", "slab": "The slab was cut from the bulk crystal, with 4 corrugated layers, of which the lowest is held. Its back is bare and relaxed. Its cell has 96 O and 48 Ti, and one adsorbate on one side, which is 0.86 per nm².", "structures": "A value beyond DFT is from single points on r²SCAN+rVV10's lattice and structures, and not at its own minimum. The structure with the adsorbate is the lowest found in which it stays whole, from poses that learned potentials proposed. Its O is bonded to 1 Ti of the surface.", "methods": {"RPA": "Exact exchange and the RPA's correlation on PBEsol's orbitals, with PAW, cutoffs of 570 eV for the orbitals and 200 eV for the response, and the DFT code's own corrections for that cutoff and for the mesh. It takes the whole slab, without spin, in a cell 26 Å high, with the Γ point, and the free adsorbate in a box. rSE adds renormalised single excitations.", "the functionals": "Plane-wave PAW DFT, with a dipole correction and Gaussian smearing of 0.01 eV, extrapolated to none. r²SCAN+rVV10 relaxed the slabs at a cutoff of 570 eV with the Γ point. rev-vdW-DF2, RPBE-D3, HSE06-D3 and ωB97M-V are self-consistent single points on those structures, at 510 eV (570 for ωB97M-V). D3 is the dftd3 library's, with zero damping for RPBE and Becke–Johnson damping for HSE06. The free adsorbate is in a box, at Γ. The DFT code's cutoffs are the middle of a smooth edge, and its single points have its search for lower electronic states. The slab's runs have no spin, and that with the adsorbate was tested for a magnetic state."}, "known_errors": {"beyond DFT": "Against 13 measured energies of small molecules on bare TiO₂, RPA+rSE erred by 0.23 eV (29%) on average, nearly all by binding too strongly, which missed our marks; RPA erred by 0.06 eV (8%) on average, which met our marks; r²SCAN+rVV10 erred by 0.14 eV (18%) in the same cases. rSE can overshoot in bonds to a metal with an empty d shell. In 76 adsorptions on covalent faces, mostly weak ones (with a median of 0.4 eV), correcting a cluster to CCSD(T) moved RPA+rSE by 0.03 eV (6%) on average, and the RPA alone lay 0.09 eV (17%) from the result. In tests of convergence alone, a finer mesh or a higher response cutoff moved the RPA by 0.01 eV (1%) on average.", "the functionals": "Against 25 measured energies of small molecules on bare MgO, TiO₂ and ZnO, r²SCAN+rVV10 passed our check. It missed them by 0.12 eV on average (20% of their mean), always binding too strongly, and changes between like cases by 0.08 eV (23%). The other methods' errors in the energies were 9% in rev-vdW-DF2, 17% in RPBE-D3, 24% in HSE06-D3 and 19% in ωB97M-V. In 76 adsorptions of molecules on silicon and, less often, its oxide and nitride, mostly weak ones, the mean differences from our values corrected to CCSD(T) were 8% (0.05 eV) for r²SCAN+rVV10, 10% for rev-vdW-DF2, 12% for ωB97M-V, 15% for RPBE-D3 and 17% for HSE06-D3. In 70 random cases, two searches that were at least as thorough as this one differed by over 0.05 eV in five (by up to 1.2 eV, or about 50%), and in a sixth only one of them found a minimum with the molecule whole. So a lower structure is missed in a few per cent or more. In 25 cases, 1.3 to 2 times the area moved the energy by 0.02 eV on average (1%), and 0.19 at most. In 27 cases on nine crystalline faces, a slab half as thick again moved it by 0.01 eV on average (1%) and 0.08 at most, but on rutile TiO₂(110) the thickness moved it by up to 0.3 eV (12%)."}, "adsorption_energy_eV": {"RPA+rSE": -1.32, "RPA": -1.02, "r²SCAN+rVV10": -1.18, "rev-vdW-DF2": -1.02, "RPBE-D3": -0.94, "HSE06-D3": -1.1, "ωB97M-V": -1.17}, "agreement": "All the methods agree on the sign.", "parts_of_RPA+rSE_eV": {"without_correlation": -0.5, "RPA_correlation": -0.52, "single_excitations": -0.3}, "structure": {"about": "In Å, from the slab's nearest atom, with z along the outward normal.", "cell_ang": [[11.325, 0.0, 0.0], [0.0, 10.247, 0.0], [0.0, 0.0, 30.0]], "adsorbate": ["C 1.00 -0.97 2.90", "O -0.08 -1.02 1.95", "H 1.36 0.05 2.90", "H 0.62 -1.23 3.89", "H 1.79 -1.66 2.61", "H -0.40 -1.93 1.86"], "nearest_atoms_of_the_slab": ["Ti 0.00 0.00 0.00", "O -1.81 -3.46 0.71", "O 1.86 -3.48 0.71", "O 0.01 -1.92 -0.75", "O -1.91 -0.48 0.03", "O 1.92 -0.48 0.05", "O 0.03 1.64 0.79", "Ti -1.88 -2.31 -0.75", "Ti 1.89 -2.31 -0.73", "O 3.77 1.61 0.73", "Ti 3.79 0.01 -0.15", "O 3.79 -1.94 -0.71"]}, "run_times": ["the RPA on PBEsol's orbitals, in the DFT code (150 atoms): 67 s on one H200.", "the RPA on PBEsol's orbitals, in the DFT code (144 atoms): 75 s on one H100.", "the RPA on PBEsol's orbitals, for the free adsorbate, in the DFT code (6 atoms): 19 s on one H100."]}